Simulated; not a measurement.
{"material": "W(110) on Mo-ended MoB₂(0001) (rhombohedral MoB₂ structure)", "family": "metal films on ceramics with which they would react", "design": {"metal": "W(110)", "substrate": "MoB2(0001):Mo"}, "interface": "W(110) on Mo-ended MoB₂(0001) (rhombohedral MoB₂ structure)", "metal_structure": "bcc", "model": "A clean film on a clean face, at 0 K. It is strained to a common cell with at least six of its atoms to a layer, and never to a smaller one or a multiple of that, even where the two lattices match, so it usually meets the face at many different sites. The work of adhesion is the work to part them, or twice the metal's surface energy if that is less. The contact angle follows from it by the Young–Dupré equation.", "method": "r²SCAN+rVV10 with PAW at 450 eV, in the DFT code. The learned potential PET-MAD searched for the face's reconstruction and the film's placing, and DFT relaxed the lowest that it found, with the ceramic's lower half held and the film's outer layers rigid. There is no dipole correction. Each material's crystal and surface energy, and an insulator's band edges, were calculated once beforehand, and aren't among this design's timed runs.", "check_against_measurements": {"summary": "This method failed its check. On 45 pairs that would react, changes in the work of adhesion were 1.3 J/m² from those of liquid drops, mostly read at second hand, where 0.45 was allowed and predicting none gives 0.94. Under half of the large changes had the right sign. The drops' works were divided by 0.78, for temperature. A real drop lies on the products of its reaction, while this film lies on the unreacted crystal. The angle was not scored, and the height and any barrier are unchecked.", "properties": {}}, "warnings": ["This face's ending names its highest atoms, or an ionic crystal's highest cation, which needn't make up its whole outer plane."], "work_of_adhesion_J_per_m2": 6.3, "work_to_part_J_per_m2": 6.3, "work_to_part_before_sides_relax_J_per_m2": 6.6, "work_to_part_by_PET_MAD_J_per_m2": 5.79, "given_back_as_sides_relax_J_per_m2": {"film": 0.06, "ceramic": 0.24}, "contact_angle_degrees": 52, "metal_surface_energy_J_per_m2": 3.91, "ceramic_surface_energy_mean_of_both_faces_J_per_m2": 3.67, "first_layer_above_highest_ceramic_atom_angstrom": 2.27, "first_layer_to_nearest_ceramic_atom": {"W–B": {"least_angstrom": 3.88, "mean_angstrom": 3.95, "film_atoms": 9, "film_atoms_near_the_least": 9, "near_means_within_angstrom": 0.35}, "W–Mo": {"least_angstrom": 2.69, "mean_angstrom": 2.7, "film_atoms": 9, "film_atoms_near_the_least": 9, "near_means_within_angstrom": 0.35}}, "in_the_top_angstrom_of_a_cell_of_the_bare_face": "1 Mo", "area_angstrom2": 62.8, "film_principal_strains": [0.0131, -0.026], "angle_as_laid_between_film_shortest_in_plane_bond_and_face_shortest_repeat_degrees": 0.0, "k_mesh": [5, 2, 1], "crystals": ["MoB₂ is indexed in R-3m, with a = 3.010 Å, c = 20.848 Å, as DFT relaxed it. It started from the Materials Project's entry mp-2331, which PET-MAD relaxed first."], "structure_relaxed_by_PET_MAD": {"cell_angstrom": [[-4.514, 2.606, 0.0], [-6.019, -10.426, 0.0], [0.0, 0.0, 32.386]], "elements": ["B", "B", "B", "B", "B", "B", "B", "B", "B", "B", "B", "B", "B", "B", "B", "B", "Mo", "Mo", "Mo", "Mo", "Mo", "Mo", "Mo", "Mo", "B", "B", "B", "B", "B", "B", "B", "B", "B", "B", "B", "B", "B", "B", "B", "B", "Mo", "Mo", "Mo", "Mo", "Mo", "Mo", "Mo", "Mo", "B", "B", "B", "B", "B", "B", "B", "B", "B", "B", "B", "B", "B", "B", "B", "B", "Mo", "Mo", "Mo", "Mo", "Mo", "Mo", "Mo", "Mo", "B", "B", "B", "B", "B", "B", "B", "B", "B", "B", "B", "B", "B", "B", "B", "B", "Mo", "Mo", "Mo", "Mo", "Mo", "Mo", "Mo", "Mo", "W", "W", "W", "W", "W", "W", "W", "W", "W", "W", "W", "W", "W", "W", "W", "W", "W", "W", "W", "W", "W", "W", "W", "W", "W", "W", "W", "W", "W", "W", "W", "W", "W", "W", "W", "W"], "positions_angstrom": [[-6.018, -6.948, 5.5], [-7.523, -4.341, 5.5], [-4.514, -4.341, 5.5], [-6.018, -1.735, 5.5], [-3.009, -1.735, 5.5], [-4.514, 0.872, 5.5], [-7.523, -9.554, 5.5], [-9.028, -6.948, 5.5], [-7.523, -7.816, 5.51], [-4.514, -7.816, 5.51], [-6.018, -5.21, 5.51], [-3.009, -5.21, 5.51], [-4.514, -2.603, 5.51], [-1.504, -2.603, 5.51], [-3.009, 0.003, 5.51], [-6.018, -10.422, 5.51], [-7.524, -6.079, 7.093], [-4.514, -6.079, 7.093], [-6.019, -3.473, 7.093], [-3.009, -3.473, 7.093], [-4.514, -0.866, 7.093], [-1.504, -0.866, 7.093], [-9.028, -8.686, 7.093], [-6.019, -8.686, 7.093], [-7.524, -7.818, 8.689], [-4.514, -7.818, 8.689], [-6.019, -5.212, 8.689], [-3.01, -5.212, 8.689], [-4.514, -2.605, 8.689], [-1.505, -2.605, 8.689], [-3.01, 0.001, 8.689], [-6.019, -10.424, 8.689], [-7.523, -6.08, 9.286], [-4.513, -6.08, 9.286], [-6.018, -3.474, 9.286], [-3.008, -3.474, 9.286], [-4.513, -0.868, 9.286], [-1.504, -0.868, 9.286], [-9.028, -8.687, 9.286], [-6.018, -8.687, 9.286], [-7.524, -7.819, 10.894], [-4.514, -7.819, 10.894], [-6.019, -5.213, 10.894], [-3.01, -5.213, 10.894], [-4.514, -2.606, 10.894], [-1.505, -2.606, 10.894], [-3.01, -0.0, 10.894], [0.0, 0.0, 10.894], [-7.519, -6.086, 12.44], [-4.512, -6.084, 12.442], [-6.02, -3.475, 12.446], [-3.015, -3.474, 12.448], [-4.52, -0.868, 12.448], [-1.508, -0.87, 12.445], [-3.008, 1.735, 12.442], [-6.015, -8.692, 12.44], [-6.013, -6.954, 12.489], [-7.52, -4.345, 12.492], [-4.515, -4.343, 12.496], [-6.024, -1.736, 12.498], [-3.016, -1.736, 12.497], [-4.518, 0.868, 12.494], [-1.503, 0.866, 12.491], [-9.023, -6.955, 12.489], [-7.509, -7.828, 14.034], [-4.498, -7.83, 14.034], [-6.011, -5.22, 14.04], [-3.016, -5.212, 14.05], [-4.53, -2.6, 14.056], [-1.52, -2.598, 14.05], [-3.016, 0.004, 14.044], [-6.013, -10.428, 14.037], [-5.988, -6.976, 15.625], [-7.516, -4.357, 15.627], [-4.533, -4.344, 15.631], [-6.056, -1.721, 15.631], [-3.05, -1.716, 15.633], [-4.532, 0.88, 15.627], [-7.512, -9.562, 15.625], [-8.995, -6.971, 15.628], [-7.471, -7.85, 16.278], [-4.467, -7.869, 16.274], [-6.004, -5.264, 16.281], [-3.049, -5.231, 16.305], [-4.585, -2.581, 16.31], [-1.557, -2.574, 16.294], [-3.024, 0.014, 16.284], [0.028, -0.006, 16.278], [-5.907, -7.061, 17.828], [-7.462, -4.405, 17.829], [-4.558, -4.302, 17.836], [-6.145, -1.62, 17.834], [-3.121, -1.638, 17.835], [-4.555, 0.917, 17.829], [-7.491, -9.584, 17.828], [-8.933, -7.039, 17.831], [-4.402, 3.211, 20.117], [-6.14, 1.128, 20.106], [-7.94, -0.891, 20.19], [-9.92, -2.886, 20.152], [-11.799, -4.892, 20.151], [-7.529, 3.474, 20.105], [-9.278, 1.412, 20.146], [-6.658, -3.204, 20.144], [-8.626, -5.191, 20.183], [-2.782, 3.035, 22.401], [-4.6, 1.008, 22.394], [-6.427, -1.024, 22.403], [-8.283, -3.048, 22.423], [-10.142, -5.068, 22.406], [-5.95, 3.324, 22.394], [-7.767, 1.298, 22.4], [-9.61, -0.736, 22.413], [-11.472, -2.75, 22.413], [-4.355, 3.181, 24.651], [-6.194, 1.154, 24.651], [-8.033, -0.874, 24.651], [-9.872, -2.901, 24.651], [-11.711, -4.928, 24.651], [-7.531, 3.47, 24.651], [-9.371, 1.443, 24.651], [-6.695, -3.19, 24.651], [-8.535, -5.218, 24.651], [-2.766, 3.036, 26.886], [-4.605, 1.009, 26.886], [-6.444, -1.018, 26.886], [-8.284, -3.046, 26.886], [-10.123, -5.073, 26.886], [-5.943, 3.326, 26.886], [-7.782, 1.298, 26.886], [-9.621, -0.729, 26.886], [-11.46, -2.756, 26.886]]}, "structure_relaxed_by_DFT": {"cell_angstrom": [[-4.514, 2.606, 0.0], [-6.019, -10.426, 0.0], [0.0, 0.0, 32.386]], "elements": ["B", "B", "B", "B", "B", "B", "B", "B", "B", "B", "B", "B", "B", "B", "B", "B", "Mo", "Mo", "Mo", "Mo", "Mo", "Mo", "Mo", "Mo", "B", "B", "B", "B", "B", "B", "B", "B", "B", "B", "B", "B", "B", "B", "B", "B", "Mo", "Mo", "Mo", "Mo", "Mo", "Mo", "Mo", "Mo", "B", "B", "B", "B", "B", "B", "B", "B", "B", "B", "B", "B", "B", "B", "B", "B", "Mo", "Mo", "Mo", "Mo", "Mo", "Mo", "Mo", "Mo", "B", "B", "B", "B", "B", "B", "B", "B", "B", "B", "B", "B", "B", "B", "B", "B", "Mo", "Mo", "Mo", "Mo", "Mo", "Mo", "Mo", "Mo", "W", "W", "W", "W", "W", "W", "W", "W", "W", "W", "W", "W", "W", "W", "W", "W", "W", "W", "W", "W", "W", "W", "W", "W", "W", "W", "W", "W", "W", "W", "W", "W", "W", "W", "W", "W"], "positions_angstrom": [[-6.018, -6.948, 5.5], [-7.523, -4.341, 5.5], [-4.514, -4.341, 5.5], [-6.018, -1.735, 5.5], [-3.009, -1.735, 5.5], [-4.514, 0.872, 5.5], [-7.523, -9.554, 5.5], [-9.028, -6.948, 5.5], [-7.523, -7.816, 5.51], [-4.514, -7.816, 5.51], [-6.018, -5.21, 5.51], [-3.009, -5.21, 5.51], [-4.514, -2.603, 5.51], [-1.504, -2.603, 5.51], [-3.009, 0.003, 5.51], [-6.018, -10.422, 5.51], [-7.524, -6.079, 7.093], [-4.514, -6.079, 7.093], [-6.019, -3.473, 7.093], [-3.009, -3.473, 7.093], [-4.514, -0.866, 7.093], [-1.504, -0.866, 7.093], [-9.028, -8.686, 7.093], [-6.019, -8.686, 7.093], [-7.524, -7.818, 8.689], [-4.514, -7.818, 8.689], [-6.019, -5.212, 8.689], [-3.01, -5.212, 8.689], [-4.514, -2.605, 8.689], [-1.505, -2.605, 8.689], [-3.01, 0.001, 8.689], [-6.019, -10.424, 8.689], [-7.523, -6.08, 9.286], [-4.513, -6.08, 9.286], [-6.018, -3.474, 9.286], [-3.008, -3.474, 9.286], [-4.513, -0.868, 9.286], [-1.504, -0.868, 9.286], [-9.028, -8.687, 9.286], [-6.018, -8.687, 9.286], [-7.524, -7.819, 10.894], [-4.514, -7.819, 10.894], [-6.019, -5.213, 10.894], [-3.01, -5.213, 10.894], [-4.514, -2.606, 10.894], [-1.505, -2.606, 10.894], [-3.01, 0.0, 10.894], [0.0, 0.0, 10.894], [-7.517, -6.084, 12.434], [-4.511, -6.083, 12.44], [-6.022, -3.475, 12.446], [-3.017, -3.473, 12.447], [-4.523, -0.867, 12.443], [-1.509, -0.868, 12.437], [-3.008, 1.736, 12.432], [-6.013, -8.691, 12.43], [-6.01, -6.954, 12.484], [-7.519, -4.345, 12.488], [-4.516, -4.343, 12.489], [-6.027, -1.734, 12.49], [-3.019, -1.734, 12.488], [-4.52, 0.871, 12.484], [-1.504, 0.868, 12.48], [-9.022, -6.953, 12.482], [-7.506, -7.83, 14.027], [-4.497, -7.835, 14.039], [-6.011, -5.223, 14.052], [-3.018, -5.214, 14.056], [-4.535, -2.596, 14.053], [-1.528, -2.594, 14.044], [-3.02, 0.008, 14.032], [-6.012, -10.426, 14.026], [-5.978, -6.987, 15.643], [-7.511, -4.358, 15.651], [-4.528, -4.34, 15.654], [-6.069, -1.71, 15.658], [-3.06, -1.707, 15.652], [-4.537, 0.883, 15.636], [-7.508, -9.567, 15.63], [-8.985, -6.984, 15.636], [-7.463, -7.861, 16.261], [-4.46, -7.884, 16.266], [-6.009, -5.274, 16.278], [-3.067, -5.23, 16.312], [-4.593, -2.564, 16.308], [-1.562, -2.56, 16.291], [-3.024, 0.028, 16.264], [0.032, -0.007, 16.254], [-5.889, -7.094, 17.832], [-7.45, -4.418, 17.844], [-4.609, -4.256, 17.848], [-6.18, -1.597, 17.846], [-3.127, -1.596, 17.848], [-4.556, 0.932, 17.828], [-7.49, -9.605, 17.822], [-8.926, -7.082, 17.831], [-4.402, 3.231, 20.077], [-6.144, 1.135, 20.082], [-7.959, -0.9, 20.156], [-9.884, -2.891, 20.132], [-11.782, -4.867, 20.114], [-7.532, 3.486, 20.068], [-9.294, 1.405, 20.111], [-6.658, -3.198, 20.135], [-8.595, -5.18, 20.169], [-2.782, 3.038, 22.343], [-4.59, 1.014, 22.329], [-6.415, -1.015, 22.356], [-8.277, -3.04, 22.385], [-10.143, -5.065, 22.355], [-5.945, 3.33, 22.327], [-7.754, 1.306, 22.345], [-9.602, -0.729, 22.369], [-11.468, -2.746, 22.37], [-4.35, 3.185, 24.606], [-6.189, 1.158, 24.606], [-8.029, -0.869, 24.606], [-9.868, -2.896, 24.606], [-11.707, -4.923, 24.606], [-7.527, 3.475, 24.606], [-9.366, 1.448, 24.606], [-6.691, -3.186, 24.606], [-8.53, -5.213, 24.606], [-2.762, 3.041, 26.841], [-4.601, 1.013, 26.841], [-6.44, -1.014, 26.841], [-8.279, -3.041, 26.841], [-10.118, -5.068, 26.841], [-5.938, 3.33, 26.841], [-7.778, 1.303, 26.841], [-9.617, -0.724, 26.841], [-11.456, -2.751, 26.841]]}, "notes_on_the_results": {"warnings": ["By PET-MAD's energies of known phases, these two would react, by 0.12 eV an atom. This is their contact before any new phase has grown."]}, "run_times": ["search of a film's placings with PET-MAD (132 atoms): 80 s on 16 vCPUs (AMD EPYC).", "r²SCAN+rVV10 relaxation of a slab, 5 runs (36 to 132 atoms): 46 to 348 s each on 16 vCPUs (AMD EPYC, Intel Xeon)."]}